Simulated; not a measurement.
{"formula": "C5H8N2O2", "space_group": "Pnma", "property": "band gap", "method": {"name": "HSE06, without phonons or spin–orbit coupling, but for the values that name the coupling", "program": "dft", "known_error": ""}, "notes": ["HSE06's band edges were sought on its k-mesh, at points where the ground state's bands lie at or near their edges, and where its own levels pointed to a narrower gap. So a place that symmetry doesn't fix is usually taken from those bands, and is only rough.", "Coordinates of k are in the reciprocal axes of the conventional cell."], "structure": {"cell": {"a": 6.287, "b": 6.033, "c": 15.403}, "sites": [["C", "4c", 0.0526, 0.25, 0.173], ["C", "4c", 0.0975, 0.25, 0.4873], ["C", "4c", 0.2051, 0.25, 0.4107], ["C", "4c", 0.2158, 0.25, 0.5666], ["C", "4c", 0.4311, 0.25, 0.4101], ["H", "4c", 0.0278, 0.25, 0.8882], ["H", "4c", 0.1212, 0.25, 0.3493], ["H", "4c", 0.2196, 0.25, 0.7502], ["H", "4c", 0.2231, 0.25, 0.1606], ["H", "4c", 0.3729, 0.25, 0.832], ["H", "4c", 0.4251, 0.25, 0.0092], ["H", "8d", 0.0115, 0.1032, 0.2112], ["O", "4c", 0.1366, 0.25, 0.6415], ["O", "4c", 0.2234, 0.25, 0.8136], ["N", "4c", 0.04, 0.25, 0.0173], ["N", "4c", 0.4311, 0.25, 0.557]], "relaxed_in": "r²SCAN+rVV10", "starting_structure": "a measured one from the Crystallography Open Database"}, "values": {"band_gap_eV": 3.79, "gap_type": "indirect", "valence_top_at": "near k = (0.46, 0, 0)", "conduction_bottom_at": "near k = (0, 0.2, 0)", "least_direct_gap_eV": 3.82, "least_direct_gap_at": "near k = (0.4, 0, 0)", "band_gap_with_spin_orbit_eV": 3.79}, "ground_state": {"method": "r²SCAN+rVV10", "program": "dft", "energy_above_hull_meV_per_atom": 191, "band_gap_eV": 2.93, "magnetic_order": "none"}, "notes_on_the_results": {"notes": ["Spin–orbit coupling doesn't change the gap in r²SCAN on this structure, and so is taken not to change HSE06's.", "The remaining notes are on the crystal's structure and ground state.", "Its volume ends 6% smaller than in the measured structure from which it began. The calculation leaves out thermal and zero-point expansion."]}, "run_times": {"this_property": ["HSE06 single point with band energies (68 atoms, 18 k-points, bands at 10 k-points): 31 s on 32 vCPUs (Intel Xeon).", "r²SCAN single point (68 atoms, 18 k-points): 15 s on 4 vCPUs (AMD EPYC).", "r²SCAN single point (68 atoms, 72 k-points): 16 s on 16 vCPUs (AMD EPYC).", "r²SCAN single point with band energies, 3 runs (68 atoms, 18 k-points): from 7 s (bands at 7 k-points) to 20 s (bands at 50 k-points) on 16 vCPUs (AMD EPYC), summing to 40 s.", "r²SCAN+SOC single point with band energies (68 atoms, 18 k-points, with a search for the band edges over many further k-points): 21 s on 16 vCPUs (AMD EPYC).", "Together these used 38 vCPU-minutes.", "Of these, the runs added for a study of the band edges with spin–orbit coupling (methods run: r²SCAN, r²SCAN+SOC) used 22 vCPU-minutes.", "A calculation may also rest on runs that weren't added for it."]}}